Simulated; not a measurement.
{"formula": "Cu2ZnSnS4", "space_group": "I-42m", "property": "point defect", "of": {"defect": "interstitial H"}, "method": {"name": "HSE06 supercell at one k-point, with the atoms held where r²SCAN left them after a search in PBEsol, and corrected for its size", "program": "VASP 6.6.1, with our DFT code for the band gap and the permittivities, and pydefect 0.10.1 for the correction", "known_error": "Hydrogen's levels were 0.09 eV from measured ones on average in eight semiconductors."}, "notes": ["VASP then ran HSE06 on three of the defect's structures and on the perfect cell, with the atoms held. Those are the states that were stable in r²SCAN or might become so, and the hybrid hasn't tested any other charge. The valence-band top is the perfect cell's highest level, moved by r²SCAN's step from its k-point to the true top, and the gap of 1.2 eV is HSE06's by our DFT code. These values leave out spin–orbit coupling, which hardly changes the ground state's gap.", "Only its likeliest places were calculated, so a lower one may have been missed. Only the nearest neighbours are listed, so longer bonds may be left out.", "The remaining notes are on the crystal's structure and ground state.", "r²SCAN puts Cu's and Ag's filled d levels too high, so such a compound's gap is typically 0.6 to 1.1 eV too narrow, and can close."], "caution": "Some of these results are doubtful; see the notes after them.", "structure": {"cell": {"a": 5.404, "c": 10.855}, "sites": [["Cu", "4d", 0, 0.5, 0.25], ["Zn", "2a", 0, 0, 0], ["Sn", "2b", 0, 0, 0.5], ["S", "8i", 0.2424, 0.2424, 0.1328]], "relaxed_in": "r²SCAN", "starting_structure": "a calculated one from the Materials Project"}, "values": {"host_band_gap_eV": 1.16}, "ground_state": {"method": "r²SCAN", "program": "our DFT code", "energy_above_hull_meV_per_atom": 5, "magnetic_order": "none"}, "notes_on_the_results": {"notes": ["Charges from +1 to −1 were calculated, in a supercell of 48 atoms whose images lie 10.1 Å apart. There, at one mean-value k-point, away from Γ, VASP relaxed eleven defect structures with PBEsol, and then, with r²SCAN, the best at each charge that the defect held. A relaxation stops, often at its first step in the second functional, once it is predicted to gain under 4 meV more in the first or 8 meV in the second, and that gain is counted. One that runs out of steps may have up to 50 meV left. The size correction (after Kumagai and Oba) uses a static permittivity of 10.5 to 11.2 by axis, from our DFT code's perturbation theory with r²SCAN. That functional gives this crystal a direct gap of only 0.33 eV, so the permittivity is a rough one, from a coarse k-mesh that avoids the points of high symmetry.", "As the Fermi level rises through the gap, the defect's charge seems to go from +1 to −1. (+1/−1) isn't settled: at a charge of 0, the search for a trapped electron found only one that has at most a quarter of its orbital on any one atom, and whose depth this method can't give. Whatever that state's energy, the charges +1 and −1 cross 1.11 eV above the valence-band top and 0.05 eV below the conduction-band bottom, so the donor level is at least that deep. The charge of −1 may not be stable at all, since the state at a charge of 0 may lie lower.", "Counting from the valence-band top, the study from r²SCAN's energies, in the same gap, has (+1/−1) unsettled at 1.06 eV.", "At a charge of +1, it has 1 S at 1.39 Å. At a charge of −1, it has 1 Sn at 1.79 Å.", "These further numbers aren't settled. By HSE06's own states, at +1, 0 and −1, (+1/0) lies 0.29 eV inside the conduction band.", "Another form of this crystal is 3 meV per atom lower, so this one may be unstable to a distortion that this supercell can't hold."]}, "run_times": {"this_property": ["Our DFT code, HSE06 single point with band energies (8 atoms, 5×5×5 k-mesh, bands at 1 k-point): 46 s on 16 vCPUs (AMD EPYC).", "Our DFT code, r²SCAN single point with band energies (8 atoms, 147 k-points, bands at 4 k-points): 7 s on 4 vCPUs (AMD EPYC).", "Our DFT code, r²SCAN DFPT permittivity and Born charges with their ground state (8 atoms, 75 k-points): 5.6 min on 4 vCPUs (AMD EPYC).", "Our DFT code, r²SCAN DFPT Γ-point phonons with their ground state (8 atoms, 75 k-points): 5.6 min on 16 vCPUs (AMD EPYC).", "pydefect, finite-size charge corrections, 17 runs: 2 to 3 s each on 4 vCPUs, summing to 36 s.", "Its runs, timed or not, include those on the perfect crystal, and the semilocal search for the defect's structures."]}}